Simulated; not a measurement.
{"formula": "BaMg3In2", "space_group": "P6_3/mmc", "property": "orbital make-up of the electronic states", "method": {"name": "r²SCAN, with Löwdin's projections of the states", "program": "our DFT code", "known_error": "In our tests on 61 crystals, our DFT code and VASP agreed within 0.05 eV on a centre and 1 point on a share nine times in ten, but another choice of orbitals often changes a share by 10 to 60% of itself, and typically moves a centre by 0.1 eV, or by 0.3 for an early metal's d and 0.7 for a metal's p."}, "notes": ["Our DFT code projects the states on free atoms' orbitals, made orthogonal by Löwdin's method, and our own script averages over energy, so counts and shares are approximate.", "A shell's centre is the mean energy of the middle 80% of its filled states, over all its element's atoms, and its marks are the means around their 10% and 90% points. Its count includes its share of the bonds, so a formally empty shell has one too.", "Energies are from the Fermi level, and states are counted down to −17 eV. A shell may have gaps between its marks, so its centre is a mean and needn't be a level. Weight in a distant band can pull a mark far out, and the centre too.", "Densities of states are of both spins, and are converged to about 5%, except beside narrow peaks and in dips. Those at the Fermi level are averaged over about 0.1 eV, so beside a steep edge they take in its tail.", "The rest of the states lies in shells that aren't named, such as most elements' outer s, or in no orbital, as between the atoms. Most metals' empty p shells aren't projected on, so their neighbours' counts and shares take in part of that weight.", "The empty d shell of Ba is projected on for the shares, and not for the counts.", "The d shell of Ba is wide enough to take in part of the neighbours' states, so its weight at the Fermi level can be too high.", "These states are calculated without spin–orbit coupling, which would split Ba 5p and In 5p."], "values": {"filled_shells": {"Ba 5p": {"electrons_per_atom": 6.0, "centre_eV": -13.85, "lower_mark_eV": -14.0, "upper_mark_eV": -13.8}, "In 5s": {"electrons_per_atom": 1.7, "centre_eV": -5.41, "lower_mark_eV": -7.0, "upper_mark_eV": -2.4}, "In 5p": {"electrons_per_atom": 3.4, "centre_eV": -1.71, "lower_mark_eV": -4.1, "upper_mark_eV": -0.3}}, "states_at_the_fermi_level_per_eV_per_atom": 0.5, "mean_states_per_eV_per_atom_in_ranges_from_the_fermi_level": {"−1.5 to 0 eV": 0.54, "−0.3 to 0 eV": 0.5, "0 to 0.3 eV": 0.48, "0 to 1.5 eV": 0.42}, "shares_at_the_fermi_level_percent": {"In 5p": 56, "Ba 5d": 23, "In 5s": 2, "the rest": 19}, "states_at_the_fermi_level_per_eV_per_atom_of_its_element": {"Ba 5d": 0.69, "In 5s": 0.034, "In 5p": 0.83}}, "structure": {"cell": {"a": 4.937, "c": 16.456}, "sites": [["Ba", "2b", 0, 0, 0.25], ["Mg", "2a", 0, 0, 0], ["Mg", "4f", "1/3", "2/3", 0.0764], ["In", "4f", "1/3", "2/3", 0.6134]], "relaxed_in": "r²SCAN", "starting_structure": "a calculated one from the Alexandria database"}, "ground_state": {"method": "r²SCAN", "program": "our DFT code", "energy_above_hull_meV_per_atom": 54, "magnetic_order": "none"}, "notes_on_the_results": {"notes": ["Within 1.5 eV of the Fermi level the density of states, per eV and atom and averaged over about 0.1 eV, is highest (0.64) at −1.25 eV. Within 1.5 eV of the Fermi level it is lowest (0.32) at the upper end of that range.", "The remaining notes are on the crystal's structure and ground state.", "Another structure of this formula, one from Alexandria in space group C2/m, lies 39 meV per atom below the crystal."]}, "run_times": {"this_property": ["Our DFT code, r²SCAN single point with density of states, 2 runs (12 atoms, 192 k-points, 900-point k-mesh for the density of states): 20 to 34 s each on 16 vCPUs (Intel Xeon).", "Of these, the runs added for the analysis of the shells (methods run: r²SCAN) used 5.3 vCPU-minutes.", "Of these, the runs added for the analysis of the Fermi level (methods run: r²SCAN) used 9.1 vCPU-minutes.", "A calculation may also rest on runs that weren't added for it."]}}